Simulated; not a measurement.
{"formula": "YNi2Ga3", "space_group": "P6/mmm", "property": "relaxed structure and formation energy", "method": {"name": "r²SCAN", "program": "dft", "known_error": "On alloys and other crystals with few anions or none in our tests, it missed measured formation enthalpies by 0.05 eV per atom and volumes by 1.5% on average. Its competing phases and elements may have used any of our builds. Put on one zero, their energies agreed within 0.13 meV per atom in nine of ten, but about one magnetic run in fifty ended in another state."}, "notes": ["A learned potential took the relaxation's first steps, and DFT finished it. No distortion of lower symmetry was looked for, except any that an order of spins or orbitals brings, so the crystal may be unstable against one.", "The hull is built from a list of measured and predicted phases of these elements, in the same method. Most of those were relaxed by a learned potential and then loosely by DFT, which in a few left the potential's cell as it was.", "In our tests the cohesive energies of 22 transition metals missed by 0.4 eV per atom on average, and a compound carries its elements' errors in proportion.", "The states at the Fermi level are averaged over about 0.1 eV.", "A label such as Y1 counts that element's sites, in the structure's order.", "The formation energy is relative to hcp Y (ferromagnetic in r²SCAN, unlike the real metal; the moments lower that metal by about 40 meV per Y atom), ferromagnetic fcc Ni and α-Ga.", "The relaxed crystal is itself among the listed phases, one from the Materials Project."], "structure": {"cell": {"a": 9.304, "c": 3.771}, "sites": [["Y", "1a", 0, 0, 0], ["Y", "2d", "1/3", "2/3", 0.5], ["Ni", "6k", 0.2878, 0, 0.5], ["Ga", "3f", 0.5, 0, 0], ["Ga", "6l", 0.1839, 0.3678, 0]], "relaxed_in": "r²SCAN", "before_relaxation": {"source": "a calculated one from the Materials Project", "space_group": "P6/mmm", "cell": {"a": 9.362, "c": 3.804}, "sites": [["Y", "1a", 0, 0, 0], ["Y", "2d", "1/3", "2/3", 0.5], ["Ni", "6k", 0.2882, 0, 0.5], ["Ga", "3f", 0.5, 0, 0], ["Ga", "6l", 0.1842, 0.3684, 0]]}}, "values": {"formation_energy_eV_per_atom": -0.498, "energy_above_hull_meV_per_atom": 110, "cohesive_energy_eV_per_atom": 4.16, "band_gap_eV": 0.0, "states_at_fermi_level_per_eV_per_atom": 0.57, "unenhanced_sommerfeld_coefficient_mJ_per_K2_per_mol_of_atoms": 1.33, "density_g_per_cm3": 7.32, "volume_Å3_per_atom": 15.71, "magnetic_order": "none", "dimensions_of_bonding": 3, "is_polar": false, "nearest_neighbours_Å": {"Ni–Ga": 2.4, "Ga–Ga": 2.56, "Y–Ga": 2.96}, "neighbours": {"Y1": "6 Ga at 2.96 Å, 12 Ni at 3.27 Å and 2 Y at 3.77 Å", "Y2": "12 Ga (6 at 3.06 and 6 at 3.28 Å) and 6 Ni at 3.33 Å", "Ni": "6 Ga (4 at 2.40 and 2 at 2.73 Å), 2 Ni at 2.68 Å and 4 Y (2 at 3.27 and 2 at 3.33 Å)", "Ga1": "4 Ga at 2.56 Å, 4 Ni at 2.73 Å and 4 Y at 3.28 Å", "Ga2": "4 Ni at 2.40 Å, 2 Ga at 2.56 Å and 3 Y (1 at 2.96 and 2 at 3.06 Å) [2 more Ga at 2.96 Å]"}, "lowest_mixture_of_other_formulas": [{"formula": "Y2Ni3Ga5", "space_group": "Ibam", "share_of_atoms": 0.833, "formation_energy_eV_per_atom": -0.649, "structure_is_from": "Alexandria"}, {"formula": "NiGa", "space_group": "P6/mmm", "share_of_atoms": 0.167, "formation_energy_eV_per_atom": -0.402, "structure_is_by_analogy": true}], "energy_above_that_mixture_meV_per_atom": 110}, "notes_on_the_results": {"notes": ["Another structure of this formula, one from OQMD in space group P6/mmm too but with its atoms arranged differently, lies 101 meV per atom below the crystal. That structure has a formation energy of −0.599 eV per atom and 15.5 Å³ per atom, and is listed with 18 atoms in its primitive cell. On its own mesh of k-points, that structure's gap is zero in r²SCAN.", "The NiGa in the mixture lies 41 meV per atom below a measured form, which is in space group Pm-3m (COD 1523760).", "No lower state came from starting with parallel or opposed spins."]}, "run_times": {"relaxation_and_ground_state": ["The learned potential PET-OMat, first guess at the structure, which DFT may not use (18 atoms): 7 s on 4 vCPUs (AMD EPYC).", "r²SCAN single point, 7 runs (18 atoms): from 23 s (160 k-points, light settings) to 52 s (160 k-points, spin-polarised, light settings) on 4 vCPUs (Intel Xeon), summing to 4.3 min.", "r²SCAN single point, 4 runs (spin-polarised, light settings): from 10 s to 56 s (both of those: 18 atoms, 160 k-points) on 16 vCPUs, summing to 2.3 min.", "r²SCAN relaxation, 2 runs (18 atoms): 9 s (351 k-points, 4 steps) and 12 s (160 k-points, 5 steps) on 16 vCPUs.", "r²SCAN single point with band energies (18 atoms, 275 k-points, bands at 96 k-points): 19 s on 16 vCPUs (Intel Xeon).", "Together these used 65 vCPU-minutes."]}}